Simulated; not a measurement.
{"formula": "Ce2SBr2", "space_group": "R-3m", "property": "band gap", "method": {"name": "HSE06, without phonons or spin–orbit coupling", "program": "dft", "known_error": "In our tests HSE06 left no gap in two magnets that are measured to have one of about 1 eV or more."}, "notes": ["The calculation keeps the crystal's symmetry, so it could miss a gap that needs orbitals or charges to order, or atoms to pair.", "The remaining notes are on the crystal's structure and ground state.", "r²SCAN leaves the 4f electron of trivalent Ce at the Fermi level, which can make an insulator a metal. A partly filled 4f shell has several states in r²SCAN, and a calculation can end in one that is up to 0.1 eV per atom above the lowest.", "Without a U, r²SCAN+rVV10 can turn an insulating oxide or halide with moments into a metal.", "r²SCAN+rVV10 can give a metal moments that are too large, or that the real one lacks, and can choose the wrong order."], "caution": "Some of these results are doubtful; see the notes after them.", "structure": {"cell": {"a": 4.13, "c": 29.71}, "sites": [["Ce", "6c", 0, 0, 0.3856], ["S", "3a", 0, 0, 0], ["Br", "6c", 0, 0, 0.218]], "relaxed_in": "r²SCAN+rVV10", "starting_structure": "a calculated one from the Alexandria database"}, "values": {"band_gap_eV": 0.0}, "ground_state": {"method": "r²SCAN+rVV10", "program": "dft", "energy_above_hull_meV_per_atom": 0, "band_gap_eV": 0.0, "magnetic_order": "antiferromagnetic", "kind_of_order_is_decided_in_this_method": false}, "notes_on_the_results": {"notes": ["HSE06's state is the lower of two that were found with the d or f orbitals filled differently, by 1 meV per atom.", "The remaining notes are on the crystal's structure and ground state.", "The magnetic order is undecided, since the states that were compared may fill their orbitals differently.", "An earlier run with moments ended about 41 meV per atom below the ground state that is given, in a state of the electrons that the final runs didn't find again. So the crystal's energy is probably too high by about that, and the differences between its magnetic orders are in doubt.", "In its magnetic order, a distortion strains the crystal by up to 0.3%, which is averaged out in the structure that is given."]}, "run_times": {"this_property": ["HSE06 single point with band energies (10 atoms, 70 k-points, bands at 10 k-points, spin-polarised): 62 min on 16 vCPUs (Intel Xeon).", "HSE06 single point with band energies (10 atoms, 70 k-points, bands at 10 k-points, spin-polarised): 17 min on 32 vCPUs (Intel Xeon).", "PBEsol+U single point, 3 runs (10 atoms, 12 k-points, spin-polarised): 15 s to 1.7 min each on 4 vCPUs (Intel Xeon), summing to 2.3 min.", "PBEsol+U search for the lowest filling of the orbitals (10 atoms, 12 k-points, spin-polarised, light settings): 99 s on 4 vCPUs (Intel Xeon).", "Together these used 26 vCPU-hours."]}}